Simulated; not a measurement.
{"formula": "K2LiMnAs2", "space_group": "Ibam", "property": "magnetocrystalline anisotropy and orbital moments", "method": {"name": "r²SCAN with spin–orbit coupling, in the projected form, by second variation, summed by tetrahedra", "program": "dft", "known_error": "On 20 ferromagnetic metals in our tests, given their measured structures and orders, it had the measured easy direction for 16 and the anisotropy constant within a factor of two for 10, but another order can reverse its sign. r²SCAN has no unique form for spins that can tilt. On 60 random magnets with small cells, in the DFT code but with smearing, older PAW data and coarser k-meshes, the spin–orbit part in its multicollinear form, which we trust less, differed from the projected form's by a median of 21%, and had the other sign for 6. In the projected form, second variation came within 10% of self-consistent runs for 56 of the 58 of those that had both."}, "notes": ["The anisotropy field is 2K/M, the magnetic hardness is √(K/μ₀M²), and the bound on the energy product is for a coercivity as large as that field.", "The anisotropy is for 0 K, and includes the dipolar energy. We haven't tested the orbital moments against measurements.", "The remaining notes are on the crystal's structure and ground state.", "r²SCAN+rVV10 can give a metal moments that are too large, or that the real one lacks, and can choose the wrong order."], "structure": {"cell": {"a": 6.367, "b": 14.687, "c": 6.335}, "sites": [["K", "8j", 0.2304, 0.1738, 0], ["Li", "4a", 0, 0, 0.25], ["Mn", "4b", 0.5, 0, 0.25], ["As", "8j", 0.2289, 0.4109, 0]], "relaxed_in": "r²SCAN+rVV10", "starting_structure": "a calculated one from the Alexandria database"}, "values": {"anisotropy_constant_MJ_per_m3": 0.14, "anisotropy_energy_meV_per_magnetic_atom": 0.13, "easy_axis": "b", "hard_axis": "a", "direction_is_clear_of_the_k_point_error": true, "anisotropy_field_T": 1.1, "magnetic_hardness_parameter": 1.32, "bound_on_the_energy_product_kJ_per_m3": 20, "spin_magnetisation_T": 0.31, "orbital_moments_μB": {"spins along b": {"Mn": 0.025, "As": 0.015}, "spins along c": {"Mn": 0.018, "As": 0.015}}}, "ground_state": {"method": "r²SCAN+rVV10", "program": "dft", "energy_above_hull_meV_per_atom": 14, "magnetic_order": "ferromagnetic"}, "notes_on_the_results": {"notes": ["Spin–orbit coupling is added to the collinear state by second variation. In r²SCAN the spin moments within atomic spheres are Mn 3.87, As −0.10 μB.", "The easiest direction is b. Spins along c cost 0.128 meV per magnetic atom more, and along a, the hardest, 0.662. The barrier between the first two is K = 0.138 MJ/m³, to within about 0.036 from the k-points and how they are summed.", "In meV per magnetic atom, the energy along c less that along b is made of +0.155 from spin–orbit coupling in second variation with smearing, +0.052 from removing the smearing and −0.079 from the dipolar fields between the atoms (without a sample's shape). Half the change in each element's spin–orbit energy is K +0.005, Li +0.000, Mn +0.114, As +0.036. That splits what two elements cause together equally between them, and would add up to the first part if second order were exact.", "Orbital moments are means over a site's atoms, projected on orthogonalised (Löwdin) atomic orbitals, in second variation, and positive where parallel to the atom's spin.", "The dipolar part is summed over the spin density of the run without spin–orbit coupling. It leaves out each atom's field on itself, taking an atom to be all the points that lie nearest to it. With touching spheres as the atoms, it would be −0.074 meV per magnetic atom, in place of −0.079.", "In its projected form, r²SCAN sees the spin density only along the direction that is being tested, so a tilt of the spins away from that direction has no exchange field.", "The finest k-mesh has 1,176 points. The directions' energies are summed on it by tetrahedra, which have no smearing but converge more slowly with the k-mesh. The density, the spin and orbital moments and the elements' shares have a Gaussian smearing of 0.1 eV. The PAW data and the cutoff, of 528 eV, are the defaults of the DFT code."]}, "run_times": {"this_property": ["r²SCAN single point (12 atoms, 147 k-points, spin-polarised): 50 s on 4 vCPUs (Intel Xeon).", "NumPy and SciPy, dipolar sum over the spin density: 12 s on 4 vCPUs (Intel Xeon).", "r²SCAN single point with force-theorem magnetic anisotropy, continued from the converged state (12 atoms, 147 k-points, 1,176-point k-mesh for the non-self-consistent bands, spin-polarised): 7.0 min on 4 vCPUs (Intel Xeon).", "Together these used 32 vCPU-minutes."]}}